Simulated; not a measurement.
{"conductor": "TaAs (TaAs type)", "space_group": "I4_1md (109)", "shape": "a free-standing (001) film whose faces are the two unlike sides of one cut, with the upper ending in Ta", "atoms_in_the_bare_cut's_repeat": "Ta4As4", "nominal_thickness_nm_at_r²SCAN's_lattice": 1.17, "series": ["The (001) films of TaAs (TaAs type) whose faces are the two unlike sides of one cut, with the upper ending in Ta", "Conductors' bare films of about 1.15 nm in thickness"], "about": "The ballistic conductance counts the channels that are open along the current, with the atoms at rest. It's the most that this perfect periodic structure could pass, with ideal contacts, and isn't a resistivity: a real line conducts far less once it's longer than a mean free path, and roughness can scatter its surface's states most.", "method": "Plane-wave PAW DFT in VASP, in r²SCAN, PBEsol and RPBE, at 450 eV, with the datasets As and Ta_pv, about 15 Å of vacuum and no dipole correction. The structure is r²SCAN's, and in PBEsol and RPBE it's scaled evenly to that method's own bulk volume, without being relaxed again. The self-consistent run, which gives the work function, has a Gaussian smearing of 0.06 eV, and k-points that span 60 Å or more. In its fixed potential we took the bands and their slopes at 3484 k-points in r²SCAN, on a mesh that is 4 times as fine near the Fermi level. Our own script then continued each level linearly across its cell of that mesh, found the chemical potential at 300 K, and averaged the number of open channels over the electrons' energies. The bulk's values are calculated likewise, along the same direction, with our tests' finer mesh and shorter step, which may still leave them a few per cent too high. The nominal thickness is that of a layer that holds the conductor's atoms at the bulk's mean volume for an atom. The excess energy is at 0 K, over as much of the bulk crystal as its atoms make. 1 fΩ m² is 10⁻¹⁵ Ω m², and one quantum is 77.5 µS.", "structure_found_by": "It's a flat cut through the crystal. It keeps r²SCAN's bulk lattice along its plane, in the shortest repeat. PBEsol relaxed all its atoms, both as cut and from a shaken start with no symmetry. The shaken one ended no lower, to within 5 meV, so r²SCAN then relaxed the other. Longer repeats and other packings weren't searched, so it needn't be the lowest form, and a real film might reconstruct or break up. r²SCAN's relaxation has 0.1 eV of smearing, and k-points that span 40 Å or more. With those it also tried a start with parallel moments and one with mixed signs. The cell is 0.138 eV lower with moments, so it was relaxed again with them, and the other methods start from those. Each method's final run also started from larger moments, whose state is taken, with no further relaxation, if it's over 3 meV lower. Another magnetic order may be lower still.", "tests": "Our sums gave free electrons' exact conductance within 1% in one, two and three dimensions, but they can miscount at a node or a small gap, usually upwards, unless the mesh there is very fine. Several metals' bulk conductances are within about 1% of those that a second code, our DFT code, gave by another method, and CoSi's and CuAl2's within 3%. A finer mesh moved most tested bulks' by at most about 1%. In seven films, of Cu, Ru, Mo, NiAl, MoP, CoSi and NbAs, a cutoff of 600 eV, 5 Å more vacuum, denser k-points or a finer mesh for the bands moved r²SCAN's conductance by at most 1.1%, its excess energy by 0.4% and its work function by 0.03 eV (0.7%). ", "lab_check": "The conductance hasn't been checked against measurements. The work functions missed our check, on 24 clean faces of ten elements, in films of 1.5 nm or more, against Derry, Kern and Worth's recommended values (as arXiv:1902.07811 quotes them). On average r²SCAN's were 0.28 eV (5.9%) off, PBEsol's 0.20 eV (4.2%) and RPBE's 0.41 eV (8.7%), mostly too low, where our mark was 5%. Their changes between faces were 38 to 43% off, against a mark of 35%, though about 89% had the right sign.", "doubts": ["Some of these results are doubtful; see the notes after them."], "results": {"r²SCAN": {"ballistic_conductance_along": {"[010]": {"in_quanta_of_2e2_over_h_per_nm_of_width": 3.49, "per_area_of_the_cross_section_per_fOhm_m2": 0.231, "the_bulk's_per_fOhm_m2": 0.0381, "over_the_bulk's": 6.06, "quanta_with_the_chemical_potential_shifted_by_eV": {"-0.2": 4.99, "-0.1": 4.37, "+0.1": 3.19, "+0.2": 3.36}, "percent_in_the_up_spin": 55, "conductivity_over_the_bulk's_if_all_states_had_one_lifetime": 4.09}, "[100]": {"in_quanta_of_2e2_over_h_per_nm_of_width": 4.04, "per_area_of_the_cross_section_per_fOhm_m2": 0.267, "the_bulk's_per_fOhm_m2": 0.0381, "over_the_bulk's": 7.02, "quanta_with_the_chemical_potential_shifted_by_eV": {"-0.2": 6.07, "-0.1": 4.97, "+0.1": 3.99, "+0.2": 3.89}, "percent_in_the_up_spin": 54, "conductivity_over_the_bulk's_if_all_states_had_one_lifetime": 5.17}}, "density_of_states_at_the_chemical_potential_per_eV_and_atom_of_the_conductor": 0.308, "the_bulk's_density_of_states": 0.0314, "mean_of_the_two_faces'_work_functions_eV": 4.63, "excess_energy_eV_per_atom": 0.408, "excess_energy_per_nominal_surface_J_m2": 2.2, "moments_in_the_atoms'_spheres_muB": {"least": -0.03, "most": 0.83, "sum": 0.88}}, "PBEsol": {"lengths_scaled_by": 0.994, "ballistic_conductance_along": {"[010]": {"in_quanta_of_2e2_over_h_per_nm_of_width": 5.6, "per_area_of_the_cross_section_per_fOhm_m2": 0.372, "the_bulk's_per_fOhm_m2": 0.0376, "over_the_bulk's": 9.91, "quanta_with_the_chemical_potential_shifted_by_eV": {"-0.2": 6.87, "-0.1": 6.14, "+0.1": 4.93, "+0.2": 4.36}, "percent_in_the_up_spin": 57, "conductivity_over_the_bulk's_if_all_states_had_one_lifetime": 6.14}, "[100]": {"in_quanta_of_2e2_over_h_per_nm_of_width": 6.84, "per_area_of_the_cross_section_per_fOhm_m2": 0.455, "the_bulk's_per_fOhm_m2": 0.0376, "over_the_bulk's": 12.1, "quanta_with_the_chemical_potential_shifted_by_eV": {"-0.2": 7.78, "-0.1": 8.01, "+0.1": 5.79, "+0.2": 5.28}, "percent_in_the_up_spin": 56, "conductivity_over_the_bulk's_if_all_states_had_one_lifetime": 7.79}}, "density_of_states_at_the_chemical_potential_per_eV_and_atom_of_the_conductor": 0.563, "the_bulk's_density_of_states": 0.0321, "mean_of_the_two_faces'_work_functions_eV": 4.63, "excess_energy_eV_per_atom": 0.438, "excess_energy_per_nominal_surface_J_m2": 2.39, "moments_in_the_atoms'_spheres_muB": {"least": 0.0, "most": 0.51, "sum": 0.53}}, "RPBE": {"lengths_scaled_by": 1.0099, "ballistic_conductance_along": {"[010]": {"in_quanta_of_2e2_over_h_per_nm_of_width": 3.95, "per_area_of_the_cross_section_per_fOhm_m2": 0.258, "the_bulk's_per_fOhm_m2": 0.0378, "over_the_bulk's": 6.84, "quanta_with_the_chemical_potential_shifted_by_eV": {"-0.2": 5.96, "-0.1": 5.01, "+0.1": 3.55, "+0.2": 3.83}, "percent_in_the_up_spin": 54, "conductivity_over_the_bulk's_if_all_states_had_one_lifetime": 4.55}, "[100]": {"in_quanta_of_2e2_over_h_per_nm_of_width": 5.04, "per_area_of_the_cross_section_per_fOhm_m2": 0.33, "the_bulk's_per_fOhm_m2": 0.0378, "over_the_bulk's": 8.73, "quanta_with_the_chemical_potential_shifted_by_eV": {"-0.2": 6.87, "-0.1": 6.17, "+0.1": 4.23, "+0.2": 4.46}, "percent_in_the_up_spin": 50, "conductivity_over_the_bulk's_if_all_states_had_one_lifetime": 5.78}}, "density_of_states_at_the_chemical_potential_per_eV_and_atom_of_the_conductor": 0.482, "the_bulk's_density_of_states": 0.0355, "mean_of_the_two_faces'_work_functions_eV": 4.44, "excess_energy_eV_per_atom": 0.36, "excess_energy_per_nominal_surface_J_m2": 1.91, "moments_in_the_atoms'_spheres_muB": {"least": -0.02, "most": 0.73, "sum": 0.78}}, "PBEsol+SOC": {"no_result": "It's magnetic in PBEsol, and we added spin–orbit coupling only where there are no moments."}}, "agreement_on_the_conductance_per_area": {"[010]": {"range_across_methods_as_percent_of_their_mean": 49, "it_is": "above the bulk's in every method"}, "[100]": {"range_across_methods_as_percent_of_their_mean": 53, "it_is": "above the bulk's in every method"}}, "inside_the_film": {"about": "In r²SCAN. The shares of the conductance along [010] weigh each state by its projections on the atoms' spheres, which favour d orbitals.", "layers": 8, "spacings_of_the_top_layers_in_the_bulk_and_here_A": [[0.968, 0.746], [1.962, 1.995], [0.968, 0.986]], "percent_of_the_conductance_by_layer_from_the_top": [["Ta", 31.9], ["As", 3.6], ["Ta", 20.3], ["As", 2.7], ["Ta", 15.3], ["As", 2.6], ["Ta", 11.5], ["As", 12.0]]}, "structure_in_r²SCAN": {"repeat_A": [[3.4446, 0.0, 0.0], [0.0, 3.4446, 0.0]], "currents'_directions": {"[010]": [1.0, 0.0, 0.0], "[100]": [0.0, -1.0, 0.0]}, "atoms_A": [["As", 0.0, 1.722, 7.448], ["Ta", 1.722, 0.0, 8.497], ["As", 0.0, 0.0, 10.458], ["Ta", 1.722, 1.722, 11.454], ["As", 1.722, 0.0, 13.412], ["Ta", 0.0, 1.722, 14.398], ["As", 1.722, 1.722, 16.394], ["Ta", 0.0, 0.0, 17.14]], "their_moments_muB": [0.0, 0.01, 0.0, 0.03, 0.0, 0.03, -0.03, 0.83]}, "notes_on_the_results": {"doubts": ["A start with moments didn't settle or gave no result, so a lower magnetic state may be missed.", "It has moments in r²SCAN, unlike the bulk in these runs. r²SCAN tends to overestimate a metal's moments, so they may be too large or spurious."]}, "run_times": ["r²SCAN relaxation of a bulk crystal, in VASP, 2 runs (4 atoms): 40 to 210 s each on 16 vCPUs (AMD EPYC, Intel Xeon).", "r²SCAN bands of a bulk crystal, in VASP (4 atoms): 4,502 s on 32 vCPUs (Intel Xeon).", "PBEsol relaxation of a bulk crystal, in VASP, 2 runs (4 atoms): 20 to 116 s each on 16 vCPUs (AMD EPYC).", "PBEsol bands of a bulk crystal, in VASP (4 atoms): 2,964 s on 32 vCPUs (AMD EPYC).", "RPBE relaxation of a bulk crystal, in VASP, 2 runs (4 atoms): 23 to 119 s each on 16 vCPUs (AMD EPYC).", "RPBE bands of a bulk crystal, in VASP (4 atoms): 3,345 s on 32 vCPUs (AMD EPYC).", "PBEsol bands with spin–orbit coupling of a bulk crystal, in VASP (4 atoms): 20,873 s on 32 vCPUs (Intel Xeon).", "PBEsol relaxation of a film, in VASP, 2 runs (8 atoms): 213 to 370 s each on 16 vCPUs (AMD EPYC).", "r²SCAN relaxation of a film, in VASP, 2 runs (8 atoms): 398 to 632 s each on 16 vCPUs (AMD EPYC, Intel Xeon).", "r²SCAN single point of a film, in VASP, 4 runs (8 atoms): 515 to 7,463 s each on 16 vCPUs (AMD EPYC).", "r²SCAN bands of a film, in VASP (8 atoms): 18,918 s on 16 vCPUs (AMD EPYC).", "r²SCAN single point of a bulk crystal, in VASP (4 atoms): 140 s on 16 vCPUs (AMD EPYC).", "PBEsol bands of a film, in VASP (8 atoms): 5,905 s on 16 vCPUs (AMD EPYC).", "PBEsol single point of a film, in VASP (8 atoms): 272 s on 16 vCPUs (AMD EPYC).", "PBEsol single point of a bulk crystal, in VASP (4 atoms): 45 s on 16 vCPUs (Intel Xeon).", "RPBE bands of a film, in VASP (8 atoms): 5,406 s on 16 vCPUs (AMD EPYC).", "RPBE single point of a film, in VASP (8 atoms): 179 s on 16 vCPUs (Intel Xeon).", "RPBE single point of a bulk crystal, in VASP (4 atoms): 52 s on 16 vCPUs (AMD EPYC)."]}